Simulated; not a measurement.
{"property": "how strain changes a point defect's energies", "host": "orthorhombic NiSi", "formula": "NiSi", "defect": "Ge on a site of Ni", "symbol": "Ge_Ni", "method": "Plane-wave PAW DFT, in a supercell of 96 sites with 4×4×4 k-points, Methfessel–Paxton smearing of 0.2 eV and the defect's own symmetry, at 0 K and without vibrations, dispersion or spin–orbit coupling. It started on that site and was rattled and relaxed, and no other site was searched. PBEsol relaxed the atoms to 0.005 eV/Å without strain, and to 0.01 at each strain of the series. r²SCAN and RPBE each moved the atoms again, without strain. Each method has its own lattice and elastic constants, and its cutoff's middle is 390 eV in PBEsol, 570 eV in r²SCAN and 390 eV in RPBE. Each relaxed cell was searched for lower electronic states of that symmetry. A strained one starts from the unstrained structure and magnetic order, so another form may come lower under strain. Dipoles come from the stress less the perfect supercell's, averaged over the defect's own symmetry.", "known_error": "On about 4×4×4 k-points the main method (PBEsol, or RPBE in Fe, Co and Ni) missed 63 measured volumes of solutes and vacancies in elemental metals by just over 25% of their mean size on average, with every clear sign right, which narrowly fails a mark that was set beforehand. It was worst in iron and for both vacancies that were checked, whose contractions came out about twice the measured ones. No compound was checked. The series' departures from straight lines depend on the k-mesh, and are unsure.", "definitions": "Strain and stress are positive in tension. The conventional cell's a lies along x and its b in the plane of x and y, and tensors are listed as xx, yy, zz, yz, xz and xy. The elastic dipole is minus the formation energy's slope in the strain, with the atoms' chemical potentials fixed. The relaxation volume is that energy's slope in the pressure, where 1 Å³ is 6.24 meV/GPa. It's the crystal's change of volume at a fixed number of sites. An atom's listed neighbours are only its nearest, and may leave out bonds that are over about a tenth longer. Under biaxial strain the crystal is a film on the named plane with a free face, and under uniaxial stress a bar along the named direction with free sides, both by linear elasticity.", "notes": ["In this host the slopes under biaxial strain or uniaxial stress depend on the k-mesh, and are rough. In four repeats on a finer k-mesh in this host, a slope under biaxial strain or uniaxial stress moved by 12 to 43% of its record's largest."], "host_crystal": {"space_group": "Pnma", "a_b_c_Å": {"PBEsol": [5.099, 3.359, 5.511], "r²SCAN": [5.111, 3.345, 5.568], "RPBE": [5.213, 3.378, 5.667]}, "volume_per_atom_Å3": {"PBEsol": 11.8, "r²SCAN": 11.9, "RPBE": 12.48}, "bulk_modulus_GPa": {"PBEsol": 182, "r²SCAN": 179, "RPBE": 156}, "elastic_constants_in_PBEsol_GPa": {"C11": 294, "C12": 178, "C13": 100, "C22": 244, "C23": 165, "C33": 246, "C44": 119, "C55": 142, "C66": 141}}, "structure_in_PBEsol": {"point_group_within_0.04_Å": "m", "in_words": "One Ge has 6 Si at 2.44 to 2.60 Å and 4 Ni at 2.58 to 2.67 Å, and lies on a site of Ni, which in the perfect crystal has 6 neighbours at a mean 2.33 Å.", "nearest_atoms_Å": ["Ge 0.00 0.00 0.00", "Si -1.81 0.00 -1.65", "Si -0.97 -1.81 1.33", "Si -0.97 1.81 1.33", "Si 1.70 1.80 -0.62", "Si 1.70 -1.80 -0.62", "Ni 2.49 0.00 0.66", "Si 0.96 0.00 2.41", "Ni -2.53 0.00 0.66", "Ni -0.07 1.67 -2.08", "Ni -0.07 -1.67 -2.08"]}, "Bader_charges_and_volumes_in_PBEsol": "Ge -0.14 e and 14.6 Å³; the perfect host's Ni -0.57 e and 12.2 Å³; the perfect host's Si +0.57 e and 11.4 Å³", "elastic_dipole_eV": {"PBEsol": [10.8, 14.5, 7.1, 0.0, -0.9, 0.0], "r²SCAN": [10.2, 15.1, 7.9, 0.0, -1.0, 0.0], "RPBE": [9.7, 13.8, 7.5, 0.0, -0.7, 0.0]}, "relaxation_volume_Å3": {"PBEsol": 8.4, "r²SCAN": 9.2, "RPBE": 9.9}, "slopes_of_the_formation_energy": {"meV_per_%_of_biaxial_strain": {"(0 0 1)": {"PBEsol": -176, "r²SCAN": -175, "RPBE": -160}}, "meV_per_%_of_strain_under_uniaxial_stress": {"[1 0 0]": {"PBEsol": 2, "r²SCAN": 8, "RPBE": 11}}}, "agreement_of_the_methods": "Each of the defect's volumes and slopes has 3 methods. Of the 3 that aren't close to zero, they agree on every sign, and their range is a median 15% of the largest size.", "series_in_PBEsol": {"hydrostatic_pressure": {"volume_change_%": [-1.5, 0.0, 1.5], "pressure_GPa": [2.82, 0.0, -2.63], "defect": {"change_in_formation_energy_meV": [144, 0, -143], "mean_distance_from_Ge_to_its_6_nearest_Si_Å": [2.496, 2.508, 2.521]}}, "biaxial_strain_on_(0 0 1)": {"strain_%": [-2.0, -1.0, 0.0, 1.0, 2.0], "stress_GPa": [-6.68, -3.2, 0.0, 2.91, 5.59], "volume_change_per_unit_strain": 0.92, "defect": {"change_in_formation_energy_meV": [269, 159, 0, -181, -347], "mean_distance_from_Ge_to_its_6_nearest_Si_Å": [2.472, 2.492, 2.508, 2.523, 2.537]}}, "uniaxial_stress_along_[1 0 0]": {"strain_%": [-1.0, 0.0, 1.0], "stress_GPa": [-1.74, 0.0, 1.46], "volume_change_per_unit_strain": 0.32, "defect": {"change_in_formation_energy_meV": [-5, 0, -3], "mean_distance_from_Ge_to_its_6_nearest_Si_Å": [2.505, 2.508, 2.512]}}}, "run_times": ["PBEsol relaxation, in the DFT code (96 atoms): 15 s on 32 vCPUs (AMD EPYC).", "PBEsol relaxation and search for lower states of the perfect supercell, in the DFT code (96 atoms): 40 s on 32 vCPUs (AMD EPYC).", "PBEsol relaxation and search for lower states, in the DFT code (96 atoms): 216 s on 32 vCPUs (Intel Xeon).", "PBEsol relaxations and searches for lower states under strain of the perfect supercell, in the DFT code, 3 runs (96 atoms): 86 to 167 s each on 32 vCPUs (AMD EPYC).", "PBEsol relaxations and searches for lower states under strain, in the DFT code, 3 runs (96 atoms): 256 to 604 s each on 32 vCPUs (AMD EPYC, Intel Xeon).", "r²SCAN relaxation and search for lower states of the perfect supercell, in the DFT code (96 atoms): 93 s on 32 vCPUs (AMD EPYC).", "r²SCAN relaxation and search for lower states, in the DFT code (96 atoms): 469 s on 32 vCPUs (AMD EPYC).", "RPBE relaxation and search for lower states of the perfect supercell, in the DFT code (96 atoms): 44 s on 32 vCPUs (AMD EPYC).", "RPBE relaxation and search for lower states, in the DFT code (96 atoms): 134 s on 32 vCPUs (AMD EPYC)."]}